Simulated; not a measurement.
{"property": "XPS core-level shifts at a defect", "host": "bixbyite Y₂O₃", "formula": "Y2O3", "space_group": "Ia-3", "defect": "Si on a site of Y next to Si on a site of Y", "symbol": "Si_Y–Si_Y(+2)", "charge": 2, "series": ["Core-level shifts of Si in bixbyite Y₂O₃", "Core-level shifts of the host's atoms around a guest on a site of Y next to Si on a site of Y in bixbyite Y₂O₃"], "method": "Every value is calculated by DFT, and not measured, in the plane-wave PAW program VASP 6.6.1. The cell has 160 sites, on a lattice from r²SCAN in our DFT code, with one mean-value k-point, a cutoff of 410 eV and the PAW files O, Si_GW and Y_sv. The start is the lowest state of this charge in an earlier search of many sites, shapes and spins, in r²SCAN and HSE06. Its relaxation is in the meta-GGA r²SCAN, as a closed shell. That state's bonds, charges and core levels are used to choose at most three atoms, within 5.5 Å of the defect. On that structure, r²SCAN, the screened hybrid HSE06 and the GGA PBEsol give each one's binding energy as the difference of two total energies (ΔSCF), without and with a whole core hole. Its electron leaves the cell, the valence electrons relax, and the atoms and the other core electrons are held. The hole has no spin, and there is no spin–orbit coupling. Such an energy holds a constant of the PAW file, so only its shift is given, from a reference in the same supercell. Our own code aligns each cell with the perfect one by its far atoms' core levels, and takes out the potential of a charged defect's images, as Kumagai and Oba's point charges (Phys. Rev. B 89, 195205) in the crystal's calculated static permittivity. Bader charges are from critic2, with the smooth valence density summed in the whole density's basins, so they can differ from all-electron ones. The warm-ups start from neutral atoms' density, which in a charged cell draws a harmless warning from VASP's mixer (BRMIX).", "definitions": "A positive shift is to a higher binding energy. It's that between two peaks of one sample, with one Fermi level, in the limit of few defects. A defect that moves the Fermi level also moves all the peaks together, which isn't counted. A charged defect's own potential is counted, with no screening by free carriers or by a nearby defect of the other sign. The initial-state part is from the Kohn–Sham core level in the ground state, and the screening part is the rest, which is negative where the electrons screen the hole better than at the reference. The final state is the one that an SCF with a closed shell reached, and there are no satellites, widths or intensities. Few atoms lie beside a dilute defect, so a shift doesn't show that its peak could be seen. A small v is a vacancy.", "lab_check": "This method missed its lab check, whose mark was a mean miss of 25%. On 36 shifts of a host's atom with one or two known bonds changed, r²SCAN's mean miss was 0.63 eV, or 56% of the measured shifts' mean size (59% in HSE06 and 52% in PBEsol). Of the 34 that were measured at 0.3 eV or more, it gave 33 the right sign and 1 almost no shift, but it gave the smaller shift of Si–H in silicon the wrong sign. All are lines of O, C, Si, Ge or As, so no metal's line was checked, and none was measured at a lone defect in a bulk crystal. They are of the same bond at a surface, at an interface or in a film, where its strain, screening and charge differ. Our shift was too large in 13 of the 14 where our defect was charged (mostly O–H), and too small in 15 of the 22 where it was neutral. On 6 shifts between two forms of a guest, mostly in heavily doped or implanted samples, r²SCAN's mean miss was 2.55 eV (89%), with every sign right. Most of that miss is from two shifts in SiO₂ between forms of opposite charge, which it made about 2.5 times too large.", "known_error": "In our tests in r²SCAN, a cell about twice as large moved 35 shifts at 16 charged defects by a mean 0.02 eV (1.5% of their mean size) and at most 0.08, and 12 shifts at 6 neutral ones by a mean 0.04 eV (6%) and at most 0.15, at a deep defect in silicon. A cutoff of 600 eV with harder PAW files for the light elements moved 20 shifts by a mean 0.01 eV (0.7%). Like atoms' core levels in the perfect cells differ by up to 0.04 eV, and mostly by under 0.01, so a shift of under 0.1 eV means little. Searching 61 defects again, with three times the random moves, found a lower state at 7 of their 183 stable charges (4%).", "notes": ["In our tests on a few gas molecules, the frozen core of this PAW file for Si made Si 2p shifts about 10% larger than all-electron ΔSCF's in PySCF with bonds to F or Cl, and about 20% with bonds to O."], "lines": [{"line": "Si 2p", "atom": "Si1", "which": "the defect's own Si", "neighbours_in_r²SCAN": "4 O at 1.66 to 1.69 Å", "Bader_charge_in_r²SCAN_e": 3.17, "against": "the line of Si_Y(+1) in the same crystal", "shift_eV": {"r²SCAN": 0.0, "HSE06": 0.0, "PBEsol": 0.01}, "agreement_between_methods": "The three methods agree that it's within 0.1 eV of zero. They span 0.01 eV.", "parts_in_r²SCAN_eV": {"initial_state": -0.02, "screening": 0.02}, "alignment_and_images_included_in_r²SCAN_eV": 0.19, "reference_sites_in_r²SCAN": [{"neighbours": "4 O at 1.69 Å", "Bader_charge_e": 3.16}]}, {"line": "O 1s", "atom": "O3", "which": "the O whose bonds the defect changes most, or one of several such, which is on or near a site of its own, 1.7 Å from the nearest part of the defect", "neighbours_in_r²SCAN": "1 Si at 1.66 Å and 2 Y at 2.30 to 2.32 Å", "Bader_charge_in_r²SCAN_e": -1.56, "against": "the line of O in the perfect crystal", "shift_eV": {"r²SCAN": 1.2, "HSE06": 1.21, "PBEsol": 1.1}, "agreement_between_methods": "The three methods agree on the sign. They span 0.11 eV, or 9% of their mean size.", "parts_in_r²SCAN_eV": {"initial_state": 0.72, "screening": 0.48}, "alignment_and_images_included_in_r²SCAN_eV": 0.42, "reference_sites_in_r²SCAN": [{"neighbours": "4 Y at 2.25 to 2.33 Å", "Bader_charge_e": -1.47}]}, {"line": "O 1s", "atom": "O10", "which": "of the O at and around the defect, the one with the largest initial-state shift, which is on or near a site of its own, 1.7 Å from the nearest part of the defect", "neighbours_in_r²SCAN": "1 Si at 1.69 Å and 3 Y at 2.43 to 2.54 Å", "Bader_charge_in_r²SCAN_e": -1.58, "against": "the line of O in the perfect crystal", "shift_eV": {"r²SCAN": 1.66, "HSE06": 1.68, "PBEsol": 1.53}, "agreement_between_methods": "The three methods agree on the sign. They span 0.15 eV, or 9% of their mean size.", "parts_in_r²SCAN_eV": {"initial_state": 1.24, "screening": 0.42}, "alignment_and_images_included_in_r²SCAN_eV": 0.41, "reference_sites_in_r²SCAN": [{"neighbours": "4 Y at 2.25 to 2.33 Å", "Bader_charge_e": -1.47}]}], "structure_in_r²SCAN": {"shape": "One Si lies 0.41 Å from a 6-fold site of Y, with 4 O at 1.66 to 1.69 Å. One Si lies 0.42 Å from a 6-fold site of Y, with 4 O at 1.66 to 1.69 Å. Those two atoms are 3.90 Å apart. The site of Y that holds Si is of kind 2 of 2, which has 6 O at 2.25 to 2.33 Å in the perfect crystal. The site of Y that holds Si is of kind 2 of 2, which has 6 O at 2.25 to 2.33 Å in the perfect crystal.", "largest_force_eV_per_Å": 0.03, "triplet_above_the_closed_shell_at_this_structure_and_k_point_eV": 4.44, "nearest_and_most_shifted_atoms": {"columns": "atom, x, y and z (Å from the defect's middle), Bader charge (e), and initial-state shift (eV; O 1s, Si 2p and Y 3d) from its own site in the perfect crystal, or for one of the defect's own atoms from its reference", "rows": ["Si1 0.048 1.381 -1.375 +3.17 -0.02", "Si2 -0.048 -1.381 1.375 +3.16 +0.02", "O3 1.246 0.572 -0.562 -1.56 +0.72", "O4 -1.242 -0.660 0.475 -1.58 +0.66", "O5 -0.922 -2.439 2.348 -1.58 +1.12", "O6 -0.829 2.313 -0.279 -1.60 +1.01", "O7 -0.851 0.335 -2.343 -1.59 +1.06", "O8 1.036 -0.459 2.280 -1.59 +1.00", "O9 0.990 2.343 -2.397 -1.58 +1.06", "O10 0.924 -2.370 0.406 -1.58 +1.24", "O11 -1.548 0.507 3.120 -1.41 -0.13", "O12 -1.847 3.135 -2.898 -1.42 -0.20", "Y13 -2.664 -1.271 3.674 +2.20 +0.31", "Y14 -0.074 3.692 -4.024 +2.20 +0.15", "Y15 2.576 -1.257 -1.002 +2.22 +0.65", "Y16 2.499 1.354 1.225 +2.23 +0.91", "Y17 -2.540 1.221 1.344 +2.22 +1.00", "Y18 -2.526 -1.260 -1.512 +2.22 +1.09"]}, "references": {"Si_Y(+1)": "One Si lies 0.36 Å from a 6-fold site of Y, with 4 O at 1.69 Å. The site of Y that holds Si is of kind 2 of 2, which has 6 O at 2.25 to 2.33 Å in the perfect crystal."}, "primitive_cell_Å": ["5.3045 5.3045 5.3045", "5.3045 -5.3045 -5.3045", "-5.3045 5.3045 -5.3045"], "supercell_matrix": [[-1, 1, 0], [0, -1, 1], [1, 2, 1]], "nearest_image_Å": 15}, "run_times": ["r²SCAN relaxation in VASP, with core levels and a triplet's single point, 2 runs (160 atoms): 1,591 to 2,485 s each on 16 vCPUs (AMD EPYC, Intel Xeon).", "r²SCAN relaxation of the perfect cell in VASP, with core levels and Bader charges (160 atoms): 566 s on 16 vCPUs (AMD EPYC).", "r²SCAN single point in VASP, and its Bader charges in critic2, 3 runs (160 atoms): 645 to 779 s each on 16 vCPUs (AMD EPYC, Intel Xeon).", "r²SCAN single points without a core hole and with each, in VASP, from a semilocal warm-up, 3 runs (160 atoms): 598 to 1,562 s each on 16 vCPUs (AMD EPYC, Intel Xeon).", "HSE06 single point without a core hole, in VASP, from a semilocal warm-up, 3 runs (160 atoms): 3,319 to 4,170 s each on 16 vCPUs (AMD EPYC, Intel Xeon).", "HSE06 single point with a core hole, in VASP, from a semilocal warm-up, 5 runs (160 atoms): 3,126 to 4,647 s each on 16 vCPUs (AMD EPYC, Intel Xeon).", "PBEsol single points without a core hole and with each, in VASP, from a semilocal warm-up, 3 runs (160 atoms): 494 to 815 s each on 16 vCPUs (AMD EPYC, Intel Xeon).", "PBEsol single point without a core hole, in VASP, from a semilocal warm-up (160 atoms): 256 s on 16 vCPUs (AMD EPYC)."]}